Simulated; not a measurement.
{"formula": "RbSmO2", "space_group": "R-3m", "property": "quasiparticle band gap", "method": {"name": "G₀W₀ from r²SCAN, without phonons or spin–orbit coupling", "program": "our DFT code", "known_error": "In our tests on five crystals with 4f electrons in the core, to which it gave 4 to 7 eV, G₀W₀ from r²SCAN lay 0.4 to 2.2 eV above the measured gap, mostly an edge of absorption, which real 4f levels can lower."}, "notes": ["The 4f electrons of Sm are held in the core, so this is the gap between the other bands, and any 4f level inside it is missed. There is no harder PAW file with that core, so every run has the usual one for Sm.", "Excitons absorb light below this gap: by some tens of meV in a covalent semiconductor, by up to several tenths of an eV in an oxide, and by 1 to 4 eV where molecular ions or separate groups, such as NO₂⁻ or VO₄³⁻, hold them.", "Our DFT code gives the quasiparticle levels, and our own scripts extrapolate them in plane waves and k-points and interpolate them onto a denser mesh of k-points.", "Coordinates of k are in the reciprocal axes of the conventional cell.", "The remaining notes are on the crystal's structure and ground state.", "Sm is calculated as trivalent, with its 4f electrons held in the core, so their moment and levels are left out. Its PAW file is pslibrary's, regenerated with an added f projector that was set by agreement with VASP.", "Sm's empty 4f level may really lie below the conduction band, and narrow the gap."], "values": {"band_gap_eV": 5.71, "gap_type": "indirect", "valence_top_at": "Γ", "conduction_bottom_at": "zone-boundary point k = (0, 0.5, 1)", "least_direct_gap_eV": 5.84, "least_direct_gap_at": "zone-boundary point k = (0, 0.5, 1)", "numerical_error_eV": 0.08, "quasiparticle_weight_at_valence_top": 0.76, "quasiparticle_weight_at_conduction_bottom": 0.85, "gap_between_the_same_states_in_r²SCAN_eV": 3.93, "gap_between_the_same_states_with_bare_exchange_eV": 13.1}, "structure": {"cell": {"a": 3.582, "c": 19.619}, "sites": [["Rb", "3a", 0, 0, 0], ["Sm", "3b", 0, 0, 0.5], ["O", "6c", 0, 0, 0.2267]], "relaxed_in": "r²SCAN", "starting_structure": "a measured one from the Crystallography Open Database"}, "ground_state": {"method": "r²SCAN", "program": "our DFT code", "energy_above_hull_meV_per_atom": 0, "band_gap_eV": 3.93, "magnetic_order_without_4f_moments": "none"}, "notes_on_the_results": {"notes": ["On 128 k-points, with the screening and the empty bands cut off at 100 eV, G₀W₀'s gap is an unconverged 5.13 eV. Extrapolating the mesh, from 32 and 128 points, changes that by 0.00 eV. Extrapolating the basis, by runs with harder PAW files and cutoffs of up to 400 eV on a coarser mesh, and by a remainder that is fitted to higher cutoffs in small cells, changes it by +0.58 eV. The numerical error is about ±0.08 eV, mostly from the basis."]}, "run_times": {"this_property": ["Our DFT code, G₀W₀@r²SCAN quasiparticle energies with their ground state, 5 runs (4 atoms): from 6 s (16 k-points, 181 bands, 100 eV screening cutoff) to 29 s (128 k-points, 181 bands, 100 eV screening cutoff) on 4 vCPUs (AMD EPYC), summing to 82 s.", "Our DFT code, G₀W₀@r²SCAN quasiparticle energies with their ground state (4 atoms, 16 k-points, 1,336 bands, 400 eV screening cutoff): 28 s on 16 vCPUs (AMD EPYC).", "Our DFT code, r²SCAN single point with band energies (4 atoms, 196 k-points, bands at 12 k-points): 5 s on 4 vCPUs (AMD EPYC).", "Together these used 13 vCPU-minutes."]}}